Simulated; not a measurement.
{"formula": "PbZr4(PO4)6", "space_group": "R-3", "property": "electric field gradients and quadrupole couplings", "method": {"name": "r²SCAN", "program": "dft", "known_error": "In our tests on 74 crystals, 83 quadrupole couplings of various elements lay typically 10% from the measured ones, and within 25% four times in five, though small ones can be far off."}, "notes": ["The gradients are for atoms at rest. Vzz is the tensor's principal value of largest size. A coupling is the size of eQVzz/h, for the isotope's tabulated quadrupole moment Q (Stone, IAEA, INDC(NDS)-0833, 2021). A site's number counts its element's sites in the structure's order.", "Spin–orbit coupling is left out, which can move the gradients at and beside Pb. In our tests it moved some heavy elements' by next to nothing, and Bi's in Bi₂Se₃ by over half.", "We haven't compared a gradient at Pb with measurement, so the known error doesn't cover it.", "The remaining notes are on the crystal's structure and ground state.", "The gap in r²SCAN is typically 20 to 30% too narrow, by our tests.", "With spin–orbit coupling a gap in r²SCAN is usually too narrow, so it needn't be nearer the real one than the gap without."], "structure": {"cell": {"a": 8.753, "c": 23.51}, "sites": [["Pb", "3a", 0, 0, 0], ["Zr", "6c", 0, 0, 0.1498], ["Zr", "6c", 0, 0, 0.3558], ["P", "18f", 0.0076, 0.2898, 0.7476], ["O", "18f", 0.0003, 0.1817, 0.0888], ["O", "18f", 0.0059, 0.8101, 0.1973], ["O", "18f", 0.055, 0.2192, 0.4027], ["O", "18f", 0.064, 0.2175, 0.6976]], "relaxed_in": "r²SCAN", "starting_structure": "a guess, made by putting other elements into another crystal's structure, and relaxing or resizing it with learned potentials"}, "values": {"sites": {"Pb": {"Vzz_1e21_V_per_m2": -23.5, "asymmetry": 0.0}, "Zr1": {"Vzz_1e21_V_per_m2": -3.51, "asymmetry": 0.0, "isotope": "91Zr", "quadrupole_coupling_size_MHz": 15.0, "highest_NQR_line_MHz": 4.49}, "Zr2": {"Vzz_1e21_V_per_m2": 2.19, "asymmetry": 0.0, "isotope": "91Zr", "quadrupole_coupling_size_MHz": 9.34, "highest_NQR_line_MHz": 2.8}, "P": {"Vzz_1e21_V_per_m2": 0.99, "asymmetry": 0.65}, "O1": {"Vzz_1e21_V_per_m2": 8.86, "asymmetry": 0.42, "Vzz_axis": "towards a neighbouring P", "isotope": "17O", "quadrupole_coupling_size_MHz": 5.48, "highest_NQR_line_MHz": 1.59}, "O2": {"Vzz_1e21_V_per_m2": 9.17, "asymmetry": 0.06, "Vzz_axis": "towards a neighbouring P", "isotope": "17O", "quadrupole_coupling_size_MHz": 5.67, "highest_NQR_line_MHz": 1.7}, "O3": {"Vzz_1e21_V_per_m2": 9.14, "asymmetry": 0.04, "Vzz_axis": "towards a neighbouring P", "isotope": "17O", "quadrupole_coupling_size_MHz": 5.66, "highest_NQR_line_MHz": 1.7}, "O4": {"Vzz_1e21_V_per_m2": 9.02, "asymmetry": 0.16, "Vzz_axis": "towards a neighbouring P", "isotope": "17O", "quadrupole_coupling_size_MHz": 5.59, "highest_NQR_line_MHz": 1.67}}}, "ground_state": {"method": "r²SCAN", "program": "dft", "energy_above_hull_meV_per_atom": 0, "magnetic_order": "none"}, "notes_on_the_results": {"notes": ["By Löwdin's projections, O2's p orbital along the axis of Vzz holds 1.54 electrons, and the two across it 1.77 each on average; O3's p orbital along the axis of Vzz holds 1.55 electrons, and the two across it 1.77 each on average; O4's p orbital along the axis of Vzz holds 1.55 electrons, and the two across it 1.78 each on average. These counts move charge from anions to cations, so they compare only between sites with like neighbours, and to about 0.03 electron. In our tests such counts followed large changes of a gradient, but not always those of about 10%."]}, "run_times": {"this_property": ["r²SCAN single point with electric field gradients (35 atoms, 98 k-points): 11 s on 16 vCPUs (Intel Xeon).", "r²SCAN single point (35 atoms, 98 k-points): 8 s on 16 vCPUs (AMD EPYC).", "Together these used 5.1 vCPU-minutes."]}}